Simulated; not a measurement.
{"formula": "Fe2B", "space_group": "I4/mcm", "property": "vacancy", "of": {"defect": "B vacancy", "charge": 0}, "method": {"name": "r²SCAN supercell, relaxed in a fixed cell", "program": "dft", "known_error": "In 25 pure metals the vacancy's energy was 0.3 eV from the measured one on average and up to 1.1 eV off; no alloy or metallic compound was checked, and of magnetic compounds only two oxides, whose O vacancies were 0.3 and 0.9 eV too high."}, "notes": ["It is in a ferromagnetic supercell of 96 atoms that repeats every 10.2 Å.", "In the compound the chemical potential of B is at most its element's, and wherever it is lower, the vacancy costs less by as much.", "The remaining notes are on the crystal's structure and ground state.", "r²SCAN can give a metal moments that are too large, or that the real one lacks, and can choose the wrong order."], "caution": "The crystal's structure or ground state is in some doubt; see the notes after the results.", "values": {"formation_energy_with_its_atom_put_in_its_element_eV": 1.65, "the_same_with_no_atom_moved_eV": 1.78, "element_as": "α-rhombohedral B (space group R-3m)", "change_of_net_moment_muB": 1.4}, "structure": {"cell": {"a": 5.095, "c": 4.231}, "sites": [["Fe", "8h", 0.1676, 0.6676, 0], ["B", "4a", 0, 0, 0.25]], "relaxed_in": "r²SCAN", "starting_structure": "a measured one from the Crystallography Open Database"}, "ground_state": {"method": "r²SCAN", "program": "dft", "energy_above_hull_meV_per_atom": 0, "magnetic_order": "ferromagnetic"}, "notes_on_the_results": {"notes": ["Relaxing moves the nearest atoms: 2 B by 0.10 Å outwards on average; 8 Fe by 0.05 Å inwards on average.", "A learned potential (PET-OMat) gave DFT its first guess, and found no other low minimum by pushing the atoms around this vacancy.", "The remaining notes are on the crystal's structure and ground state.", "Learned potentials relaxed some other structures of this formula and put them higher, and DFT didn't calculate them, so one may still be lower."]}, "run_times": {"this_property": ["The learned potential PET-OMat, relaxations of a supercell with a vacancy (95 atoms, 1 defect position): 23 s on 16 vCPUs (AMD EPYC).", "r²SCAN relaxation in a fixed cell, 2 runs (16 k-points, spin-polarised): 8.8 min (95 atoms, 5 steps) and 17 min (96 atoms, 4 steps) on 16 vCPUs.", "r²SCAN single point, 3 runs (spin-polarised): from 6.3 min (6 atoms, 3,200 k-points) to 93 min (95 atoms, 200 k-points) on 16 vCPUs, summing to 1.8 h.", "r²SCAN single point (6 atoms, 256 k-points, spin-polarised): 8 s on 4 vCPUs (Intel Xeon).", "Together these used 35 vCPU-hours.", "Its runs, timed or not, include those on the perfect crystal, but not any shared ones behind its element's energy."]}}